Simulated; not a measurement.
{"formula": "Sc13In2", "space_group": "P-1", "property": "magnetic ground state among collinear orders", "method": {"name": "r²SCAN", "program": "dft", "known_error": "On metals with no moment on V to Ni or in an f shell in our tests, it told rightly whether a magnet has a net moment or is an antiferromagnet in 4 of 7, gave moments to 7 of 18 that have no magnetic order, and made weak magnets' moments several times too large. Its competing phases and elements may have used any of our builds. Put on one zero, their energies agreed within 0.13 meV per atom in nine of ten, but about one magnetic run in fifty ended in another state."}, "notes": ["The moments are spins alone, and a site's is that within a sphere whose radius is about 0.4 of its atom's shortest bond.", "A label such as Sc1 counts that element's sites, in the structure's order.", "r²SCAN can give a metal moments that are too large, or that the real one lacks, and can choose the wrong order."], "caution": "Some of these results are doubtful; see the notes after them.", "structure": {"cell": {"a": 6.233, "b": 7.962, "c": 8.177, "alpha": 66.77, "beta": 78.9, "gamma": 82.69}, "sites": [["Sc", "1a", 0, 0, 0], ["Sc", "2i", 0.1205, 0.4804, 0.7542], ["Sc", "2i", 0.2002, 0.2196, 0.1595], ["Sc", "2i", 0.2624, 0.939, 0.5835], ["Sc", "2i", 0.3165, 0.6608, 0.9743], ["Sc", "2i", 0.3741, 0.4116, 0.3904], ["Sc", "2i", 0.477, 0.1426, 0.7962], ["In", "2i", 0.063, 0.7653, 0.3815]], "relaxed_in": "r²SCAN", "starting_structure": "a calculated one from the Alexandria database"}, "values": {"magnetic_order": "ferromagnetic", "kind_of_order_is_decided_in_this_method": true, "net_moment_μB_per_formula_unit": 4.42, "magnetisation_T": 0.14, "site_moments_μB": {"Sc1": 0.18, "Sc2": 0.34, "Sc3": -0.05, "Sc4": 0.3, "Sc5": 0.07, "Sc6": 0.37, "Sc7": 0.12}, "spin_polarisation_at_fermi_level_percent": -20, "list_of_orders": [{"order": "parallel spins", "energy_meV_per_magnetic_atom": 0}, {"order": "no moments", "energy_meV_per_magnetic_atom": 43}]}, "ground_state": {"method": "r²SCAN", "program": "dft", "energy_above_hull_meV_per_atom": 77}, "notes_on_the_results": {"notes": ["By their coarse meshes of k-points, the list's energies can be several meV off.", "The polarisation is averaged over about 0.1 eV, and is negative since it favours the minority spin.", "This is the lowest state found from eight collinear starts. The list's distances and energies, per magnetic atom, are from rougher runs with fewer k-points, on the structure relaxed from parallel spins. With the two compared states relaxed and with the full k-points, the best other state lies 40 meV per magnetic atom higher. The atoms that count as magnetic here are 46% of the Sc."]}}